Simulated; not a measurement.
{"property": "formation energy and charge levels of a defect in a 2D semiconductor or insulator", "host": "monolayer PtSe₂ (1T)", "formula": "PtSe2", "defect": "Te on a site of Se", "symbol": "Te_Se", "series": ["Atoms on a site of Se, in monolayer PtSe₂, with what is put in changing", "Monolayers with Te on the site of an anion, with the host changing"], "method": "Plane-wave PAW DFT in our DFT code, on a free-standing monolayer that repeats only in its plane, with no symmetry and no vibrations. r²SCAN+rVV10 made 54 rough relaxations in a cell of 36 sites at one k-point, from different sites, remade bonds, random moves and net spins, and from the lowest neutral shapes among 120 relaxations in the learned potential PET-MAD and in another. r²SCAN+rVV10 relaxed the lowest few at each charge in the main cell of 75 sites at Γ, and HSE06, which has no dispersion here, relaxed the lowest few of those, and each charge's shape at the next. r²SCAN+rVV10 also tried HSE06's lowest. rev-vdW-DF2 relaxed only r²SCAN+rVV10's lowest, or failing that HSE06's. Each of these three functionals has its own lattice, which is held. Forces were brought under 0.025 eV/Å. The charges from −2 to +2 were tried. The screened hybrid is a single point on HSE06's structure. It is r²SCAN with a share of exact exchange that follows the sheet's calculated screening, from 6% at short range to 100% at long range. Spin–orbit coupling is only in the values that name it, which are single points with any moment along the normal. Each listed charge's lowest state in the main cell was tested by our DFT code's search for lower electronic states. A charged cell is corrected to a lone defect by our own form of the dielectric-slab correction (after Komsa and others, Phys. Rev. X 4, 031044), with r²SCAN+rVV10's static polarisabilities and the far atoms' potentials.", "lab_check_and_known_error": "This kind missed its lab check for levels, sites and ionisation energies, and passed it for the type of doping. The levels were measured by tunnelling in Mo and W dichalcogenides on substrates, while these sheets are free, and are themselves uncertain by 0.1 to 0.35 eV. With spin–orbit shifts added, HSE06's one-electron levels missed 21 measured depths by 0.30 eV on average (14% of the gap, against a mark of 10%), mostly by being shallower, and ordered 87% of clearly different pairs rightly. Its charge transition levels missed 12 by 0.29 eV (15%), the screened hybrid's by 0.27 (14%), and both ordered only 55% rightly. HSE06 had the measured type of doping in 24 of 26 cases, and the site, shape or spin in 10 of 14, some of them measured on thicker crystals, and two hosts' ionisation energies missed by 3% on average. Before doubtful measurements were set aside those were 25 of 29, 10 of 15 and, for three hosts, 6%. No formation energy was checked against a measurement. In r²SCAN+rVV10, and mostly in Mo and W dichalcogenides, a cell about twice as large moved formation energies and levels by 0.02 eV on average (under 1% of the mean energy or gap), though a shallow carrier's can move by 0.2. In that functional VASP repeated 49 formation energies to 0.02 eV on average (0.7% of their mean size), and 99 levels to under 0.01 eV (0.3% of the gap). In 59 cases from across this kind, a search with three times the starts found an HSE06 state that was over 0.1 eV lower (4% of a typical gap) at 10 of 195 charges, by up to 0.85 eV, though at none in a Mo or W dichalcogenide.", "definitions": "A defect counts as named while its guests stay near their sites and no other atom leaves its own by most of a bond. Other defects of the same atoms, such as swaps, weren't searched in full. Charge transition levels are thermodynamic, between the lowest shapes and spins found at each charge, and include the weakly screened energy of charging a sheet in vacuum. Of the band gaps, only the screened hybrid's and G₀W₀'s have that energy too, so a level just beyond another method's edge (a negative depth) can be inside a free sheet's gap. The screened hybrid's depths can be a few tenths of an eV too large, as its gap is mostly wider than G₀W₀'s and lacks spin–orbit coupling. A substrate or a dielectric would narrow the gap, and make donors and acceptors shallower. A carrier spreads over the cell if its mean weight on the outer half of the atoms is over 60% of that on all. A charge that is only such a carrier isn't counted, and a method that doesn't hold a charge has no value for its levels. A defect that is positive at mid-gap acts as a donor, and one that is negative as an acceptor, while a neutral one may still be a deep trap. There two charges are given where a level lies within 0.1 eV, and a neutral defect's spread carrier counts as given up. The screening length is 2π times the in-plane polarisability. One-electron levels are Kohn–Sham eigenvalues above that method's valence band, aligned by the far atoms with no charge correction. They're among the ten bands on either side of the last filled one, less those that spread over the cell. Without spin or spin–orbit coupling each holds two electrons. HSE06's solid reservoirs have r²SCAN+rVV10's cells, which are scaled to its own minimum unless they hold layers, chains or molecules. In a limit that is rich in one of the host's elements, the monolayer sets the other's, and no further compound is considered. A method in which the monolayer is unstable against its elements has no such limits. Heights count from the bent sheet, and nearest atoms are in Å from the defect's middle, with z along the normal. Moments are Hirshfeld's. A small v is a vacancy.", "notes": ["HSE06 suits metals poorly, so its formation energies that rest on metallic Pt are less sure, though the levels don't rest on that. In HSE06, r²SCAN+rVV10 and rev-vdW-DF2 that metal has a cohesion of about 4.9, 6.1 and 5.9 eV an atom.", "At the charge +2, r²SCAN+rVV10 didn't hold a further hole at the defect.", "At the charge +1, HSE06 didn't hold a further hole at the defect.", "At the charge -1, r²SCAN+rVV10 didn't hold a further electron at the defect.", "At the charge -2, r²SCAN+rVV10 didn't hold a further electron at the defect."], "host_values": {"lattice_constants_Å": {"HSE06": [3.692], "r²SCAN+rVV10": [3.684], "rev-vdW-DF2": [3.719]}, "bonds_in_HSE06_Å": {"Pt–Se": [2.5]}, "band_gap_eV": {"HSE06": 1.98, "screened hybrid": 2.47, "r²SCAN+rVV10": 1.57, "rev-vdW-DF2": 1.3, "r²SCAN+rVV10 with spin–orbit coupling": 1.4, "G₀W₀ from r²SCAN, on HSE06's structure": 2.35}, "valence_band_from_the_vacuum_eV": {"HSE06": -6.13, "screened hybrid": -6.44, "r²SCAN+rVV10": -5.95, "rev-vdW-DF2": -5.86, "r²SCAN+rVV10 with spin–orbit coupling": -5.75}, "static_screening_length_in_r²SCAN+rVV10_Å": 45.9, "formation_energy_eV_per_formula_unit": {"HSE06": -1.55, "r²SCAN+rVV10": -1.06, "rev-vdW-DF2": -0.88}}, "formation_energy_when_neutral_eV": {"from solid Te (P3_121) and solid Se (P3_121)": {"HSE06": 0.14, "r²SCAN+rVV10": 0.18, "rev-vdW-DF2": 0.16}, "on the two limits": "They are lower bounds, since a guest's own compounds with the host's elements may form first, which can raise them by several eV.", "Pt-rich, with Te from solid Te (P3_121)": {"HSE06": -0.64, "r²SCAN+rVV10": -0.35, "rev-vdW-DF2": -0.28}, "Se-rich, with Te from solid Te (P3_121)": {"HSE06": 0.14, "r²SCAN+rVV10": 0.18, "rev-vdW-DF2": 0.16}}, "charge_with_the_Fermi_level_at_mid_gap": {"HSE06": "0", "screened hybrid": "0", "r²SCAN+rVV10": "0", "rev-vdW-DF2": "0"}, "charges_stable_within_the_gap": {"HSE06": [0], "screened hybrid": [0]}, "charge_transition_levels": [], "agreement_of_the_methods": "HSE06, r²SCAN+rVV10 and rev-vdW-DF2 agree on the sign of the formation energy from the elements, and span 0.04 eV, or 22% of the largest. HSE06, screened hybrid, r²SCAN+rVV10 and rev-vdW-DF2 agree on its charge at mid-gap.", "states": [{"charge": 0, "method": "HSE06", "net_spin_μB": 0, "structure": "One Te lies 0.21 Å outwards from a site of Se, with 3 Pt at 2.63 Å.", "Bader_charges_e": ["Te +0.34"], "one_electron_levels_in_the_gap_eV": {"HSE06": [], "r²SCAN+rVV10 with spin–orbit coupling": []}, "nearest_atoms": ["Te 0.00 0.00 1.56", "Pt 0.00 -2.17 0.08", "Pt -1.88 1.09 0.08", "Pt 1.88 1.09 0.08", "Se 1.83 -1.06 -1.21", "Se 0.00 2.11 -1.21", "Se -1.83 -1.06 -1.21", "Se -1.87 3.23 1.35", "Se 1.87 -3.24 1.35", "Se 3.74 0.00 1.35", "Se 1.87 3.23 1.35", "Se -1.87 -3.24 1.35", "Se -3.74 0.00 1.35"]}], "run_times": ["r²SCAN+rVV10 single point in our DFT code (36 atoms): 16 s on 4 vCPUs (AMD EPYC).", "r²SCAN+rVV10 rough relaxations of the search, up to eight in turn, in our DFT code, 13 runs (36 atoms): 28 to 659 s each on 4 vCPUs (AMD EPYC, Intel Xeon).", "relaxations with a learned potential, and not DFT (36 atoms): 5 s on one shared H100.", "relaxations with the learned potential PET-MAD, and not DFT (36 atoms): 58 s on 16 vCPUs (AMD EPYC).", "r²SCAN+rVV10 single point in our DFT code, 3 runs (75 atoms): 33 to 45 s each on 16 vCPUs (AMD EPYC).", "r²SCAN+rVV10 relaxation in our DFT code, 5 runs (75 atoms): 40 to 328 s each on 16 vCPUs (AMD EPYC, Intel Xeon).", "HSE06 single point in our DFT code (75 atoms): 15 s on one H200.", "HSE06 relaxation in our DFT code (75 atoms): 11 s on one H200.", "HSE06 relaxation in our DFT code (75 atoms): 15 s on one H100.", "HSE06 search for a lower electronic state in our DFT code (75 atoms): 30 s on one H200.", "r²SCAN+rVV10 search for a lower electronic state in our DFT code (75 atoms): 217 s on 16 vCPUs (AMD EPYC).", "screened hybrid single point in our DFT code (75 atoms): 23 s on one H200.", "screened hybrid single point with a search for a lower electronic state in our DFT code (75 atoms): 38 s on one H200.", "rev-vdW-DF2 single point in our DFT code (75 atoms): 21 s on 16 vCPUs (AMD EPYC).", "rev-vdW-DF2 relaxation with a search for a lower electronic state in our DFT code (75 atoms): 43 s on 16 vCPUs (AMD EPYC).", "r²SCAN+rVV10 spin–orbit single point in our DFT code (75 atoms): 12 s on one H100.", "r²SCAN+rVV10 spin–orbit single point with a search for a lower electronic state in our DFT code (75 atoms): 21 s on one H200."]}